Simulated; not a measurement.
{"series": "Ni through openings in monolayer 1T-TiS₂", "what_changes": "the opening", "about": "These values are gathered from the members' own records, and the series may have further members that aren't given here. A pair of members is compared in the methods that have both. The methods disagree on it if two put it in opposite orders, each by more than any stated margin, and it's otherwise too close to tell if one is within that margin. Signs are counted likewise. A percentage is null where the mean size is within the margin. Agreement between methods doesn't show that they're right.", "quantities": [{"quantity": "the barrier for one neutral atom to pass through, from where it lands on the upper face (0 where it falls into the opening; a low one can hide a deep trap, as it leaves out the energy to get away), in eV", "methods_and_checks": ["Plane-wave PAW DFT in our DFT code, on a neutral, free-standing sheet. r²SCAN+rVV10 (in TaS₂ and NbS₂, rev-vdW-DF2) relaxed the minima and paths, which the learned potential PET-MAD-S 1.6 proposed, and the other functionals are single points at its structures. The barriers are unchecked, as we found no measured one for a metal's passage through a known opening. Against related measurements, mostly on supported sheets or bulk crystals, r²SCAN+rVV10 missed two of our marks. Taking a top under the free atom's energy plus 0.3 eV as passable, it gave 4 of 5 reported outcomes (3 of them inferred with DFT's help), but not the only one that was blocked, Au at bilayer silica. For K on graphene it gave a binding 46% (0.46 eV) stronger, and a height just over 7% lower, than those on graphite, against marks of 25% and 7%. It met our marks on 6 bond lengths in graphene's holes (1.2% off on average; 4 are EXAFS fits of N-doped carbon powders) and on adatoms' sites and magnetism (5 of 6 right, but not Co's site). The search can miss a lower path or minimum. A second one, with other random starts and twice the effort, moved 5 of 58 random cases' barriers by over 0.1 eV: one down by 0.4 eV (53%), and four up by 8 to 14%. Another learned potential led DFT to a barrier over 0.1 eV lower in 2 of 27 (by 4 to 5%), and to such a deeper minimum in 1 of 28 (by 7% of its binding). Cells about twice as large moved 10 barriers by 0.05 eV on average (1.5% of their mean, but 45% of the smallest), and their binding energies by up to 7%, though the cases that depend most on the k-mesh weren't among them. In 4 cases VASP, on the same structures, differed by up to 0.02 eV in the barrier (at most 8%) and up to 0.13 eV in the binding energy (29% of that one)."], "members": [{"member": "no defect", "r²SCAN+rVV10": 2.14, "HSE06+rVV10": 2.07, "rev-vdW-DF2": 1.97, "RPBE": 2.05}, {"member": "one S vacancy in the upper face", "r²SCAN+rVV10": 1.25, "HSE06+rVV10": 1.31, "rev-vdW-DF2": 1.15, "RPBE": 1.1}]}, {"quantity": "the atom's binding energy in the deepest minimum that was found at the opening with the sheet's atoms in their places, from the free atom (positive where it binds), in eV", "methods_and_checks": ["Plane-wave PAW DFT in our DFT code, on a neutral, free-standing sheet. r²SCAN+rVV10 (in TaS₂ and NbS₂, rev-vdW-DF2) relaxed the minima and paths, which the learned potential PET-MAD-S 1.6 proposed, and the other functionals are single points at its structures. The barriers are unchecked, as we found no measured one for a metal's passage through a known opening. Against related measurements, mostly on supported sheets or bulk crystals, r²SCAN+rVV10 missed two of our marks. Taking a top under the free atom's energy plus 0.3 eV as passable, it gave 4 of 5 reported outcomes (3 of them inferred with DFT's help), but not the only one that was blocked, Au at bilayer silica. For K on graphene it gave a binding 46% (0.46 eV) stronger, and a height just over 7% lower, than those on graphite, against marks of 25% and 7%. It met our marks on 6 bond lengths in graphene's holes (1.2% off on average; 4 are EXAFS fits of N-doped carbon powders) and on adatoms' sites and magnetism (5 of 6 right, but not Co's site). The search can miss a lower path or minimum. A second one, with other random starts and twice the effort, moved 5 of 58 random cases' barriers by over 0.1 eV: one down by 0.4 eV (53%), and four up by 8 to 14%. Another learned potential led DFT to a barrier over 0.1 eV lower in 2 of 27 (by 4 to 5%), and to such a deeper minimum in 1 of 28 (by 7% of its binding). Cells about twice as large moved 10 barriers by 0.05 eV on average (1.5% of their mean, but 45% of the smallest), and their binding energies by up to 7%, though the cases that depend most on the k-mesh weren't among them. In 4 cases VASP, on the same structures, differed by up to 0.02 eV in the barrier (at most 8%) and up to 0.13 eV in the binding energy (29% of that one)."], "members": [{"member": "no defect", "r²SCAN+rVV10": 4.63, "HSE06+rVV10": 3.53, "rev-vdW-DF2": 4.78, "RPBE": 4.0}, {"member": "one S vacancy in the upper face", "r²SCAN+rVV10": 4.67, "HSE06+rVV10": 3.5, "rev-vdW-DF2": 4.84, "RPBE": 4.04}]}]}